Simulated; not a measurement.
{"formula": "PrCd11", "space_group": "Pm-3m", "property": "orbital make-up of the electronic states", "method": {"name": "r²SCAN, with Löwdin's projections of the states", "program": "our DFT code", "known_error": "In our tests on 61 crystals, our DFT code and VASP agreed within 0.05 eV on a centre and 1 point on a share nine times in ten, but another choice of orbitals often changes a share by 10 to 60% of itself, and typically moves a centre by 0.1 eV, or by 0.3 for an early metal's d and 0.7 for a metal's p."}, "notes": ["Our DFT code projects the states on free atoms' orbitals, made orthogonal by Löwdin's method, and our own script averages over energy, so counts and shares are approximate.", "A shell's centre is the mean energy of the middle 80% of its filled states, over all its element's atoms, and its marks are the means around their 10% and 90% points. Its count includes its share of the bonds, so a formally empty shell has one too.", "In our tests against measurement (in arXiv:1505.05245 and arXiv:2007.11150), r²SCAN put the d states of Zn and Cd 1.6 to 3.2 eV too high.", "Energies are from the Fermi level, and states are counted down to −17 eV. A shell may have gaps between its marks, so its centre is a mean and needn't be a level. Weight in a distant band can pull a mark far out, and the centre too.", "Densities of states are of both spins, and are converged to about 5%, except beside narrow peaks and in dips. Those at the Fermi level are averaged over about 0.1 eV, so beside a steep edge they take in its tail.", "The d shell of Pr is wide enough to take in part of the neighbours' states, so its weight in the filled states and at the Fermi level can be too high.", "The remaining notes are on the crystal's structure and ground state.", "Pr is calculated as trivalent, with its 4f electrons held in the core, so their moment and levels are left out. Its PAW file is pslibrary's, regenerated with an added f projector that was set by agreement with VASP."], "caution": "Some of these results are doubtful; see the notes after them.", "structure": {"cell": {"a": 9.338}, "sites": [["Pr", "3c", 0, 0.5, 0.5], ["Cd", "1a", 0, 0, 0], ["Cd", "8g", 0.3429, 0.3429, 0.3429], ["Cd", "12i", 0, 0.2337, 0.2337], ["Cd", "12j", 0.5, 0.1548, 0.1548]], "relaxed_in": "r²SCAN", "starting_structure": "a calculated one from the Materials Project"}, "values": {"filled_shells": {"Pr 5d": {"electrons_per_atom": 3.0, "centre_eV": -1.72, "lower_mark_eV": -5.3, "upper_mark_eV": -0.3}, "Cd 4d": {"electrons_per_atom": 10.0, "centre_eV": -9.3, "lower_mark_eV": -10.0, "upper_mark_eV": -8.6}}, "states_at_the_fermi_level_per_eV_per_atom": 0.28, "mean_states_per_eV_per_atom_in_ranges_from_the_fermi_level": {"−1.5 to 0 eV": 0.4, "−0.3 to 0 eV": 0.33, "0 to 0.3 eV": 0.21, "0 to 1.5 eV": 0.29}, "shares_at_the_fermi_level_percent": {"Pr 5d": 26, "Cd 4d": 1, "the rest": 73}, "states_at_the_fermi_level_per_eV_per_atom_of_its_element": {"Pr 5d": 0.86, "Cd 4d": 0.004}}, "ground_state": {"method": "r²SCAN", "program": "our DFT code", "energy_above_hull_meV_per_atom": 0, "magnetic_order_without_4f_moments": "none"}, "notes_on_the_results": {"notes": ["Within 1.5 eV of the Fermi level the density of states, per eV and atom and averaged over about 0.1 eV, is highest (0.51) at −0.65 eV. It stays above half of that from −2.43 to +0.03 eV, which reaches beyond those 1.5 eV. Within 1.5 eV of the Fermi level it is lowest (0.14) at +0.30 eV.", "The rest of the states lies in shells that aren't named, such as most elements' outer s, or in no orbital, as between the atoms. At the Fermi level it is so large that the named shells are a poor description. Most metals' empty p shells aren't projected on, so their neighbours' counts and shares take in part of that weight.", "The remaining notes are on the crystal's structure and ground state.", "Learned potentials relaxed some other structures of this formula and put them higher, and DFT didn't calculate them, so one may still be lower."]}, "run_times": {"this_property": ["Our DFT code, r²SCAN single point with density of states (36 atoms, 4×4×4 k-mesh, 7×7×7 k-mesh for the density of states): 69 s on 16 vCPUs (Intel Xeon)."]}}